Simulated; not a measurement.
{"formula": "Li16Nb2ON8", "space_group": "R-3", "property": "lattice thermal conductivity", "of": {"temperature_K": 300}, "method": {"name": "the phonons' Boltzmann equation with three-phonon, four-phonon and isotope scattering, and wave-like tunnelling between branches, on forces from r²SCAN", "program": "The DFT code, phono3py 4.13 and FourPhonon 1.3, with our own scripts for the force constants", "known_error": "In our test of r²SCAN near 300 K on 44 crystals that are bonded in three dimensions, it lay typically 13% above single crystals' measured values and 50% above polycrystals', and one in ten was off by a factor of 2."}, "notes": ["The crystal is taken as perfectly ordered, and any mixing of its elements on one kind of site, as in a solid solution, would usually lower the conductivity, and greatly if their masses differ widely.", "The conductivity is a mean over directions, for the perfect lattice as it is at 0 K, whether or not that survives to this temperature.", "The force constants were fitted to the forces in 52 randomly displaced supercells, with Born charges found by perturbation theory with r²SCAN.", "The strongest bonds set the cubic forces' share, which says little of a loosely held atom.", "The carriers' medians are weighted by the heat that each mode carries, and that of the free path needn't be the product of the other two. These medians follow whichever modes still carry the heat, so more scattering can raise them.", "Branches are counted from the lowest at each wavevector.", "The phonons' mesh has 225 wavevectors, and a listed mode's share of the heat is that of all its equivalent wavevectors together. The modes nearest Γ also stand for the longer waves that the mesh misses, so their shares, and those of the lowest frequencies, depend on the mesh.", "Tunnelling between branches is in the conductivity, and is left out of the shares of the heat and of the medians.", "An element's sites are numbered in the order in which the structure lists them.", "Wavevectors q are in the reciprocal axes of the conventional cell.", "The remaining notes are on the crystal's structure and ground state.", "The gap in r²SCAN is typically 20 to 30% too narrow, by our tests."], "values": {"conductivity_W_per_m_K": 5.2, "conductivity_by_axis_W_per_m_K": {"a": 5.3, "b": 5.3, "c": 5.1}, "isotopically_pure_conductivity_W_per_m_K": 5.3, "conductivity_in_100_nm_grains_W_per_m_K": 4.1, "conductivity_by_axis_within_one_100_nm_grain_W_per_m_K": {"a": 4.2, "b": 4.2, "c": 3.9}, "frequency_below_which_heat_is_carried_in_100_nm_grains_cm-1": {"50%": 105, "90%": 239}, "percent_of_heat_by_the_lowest_three_branches_in_100_nm_grains": 78, "lattice_thermal_diffusivity_mm2_per_s": 1.7, "isochoric_heat_capacity_MJ_per_m3_K": 3.07, "heat_carriers": {"median_free_path_nm": 26, "median_speed_km_per_s": 5.2, "median_lifetime_ps": 4.1, "percent_of_heat_capacity_that_carries_half_the_heat": 0.54}, "frequency_below_which_heat_is_carried_cm-1": {"50%": 92, "90%": 168}, "percent_of_heat_by_frequency_cm-1": {"0 to 50": 13, "50 to 100": 43, "100 to 150": 31, "150 to 200": 4, "200 to 250": 2, "250 to 300": 2, "over 300": 5}, "percent_of_heat_by_branch": {"1": 24, "2": 37, "3": 23, "4": 3, "5": 3, "6": 1, "7 to 81": 9}, "modes_that_carry_the_most_heat": [{"branch": 2, "at": "q = (1/5, 0, 0)", "equivalent_wavevectors": 6, "frequency_cm-1": 76, "speed_km_per_s": 5.5, "lifetime_ps": 12, "percent_of_heat": 7.9}, {"branch": 2, "at": "q = (1/5, 0, 1/3)", "equivalent_wavevectors": 6, "frequency_cm-1": 73, "speed_km_per_s": 5.8, "lifetime_ps": 7.3, "percent_of_heat": 4.9}, {"branch": 2, "at": "q = (0, 1/5, 1/3)", "equivalent_wavevectors": 6, "frequency_cm-1": 73, "speed_km_per_s": 5.8, "lifetime_ps": 6.7, "percent_of_heat": 4.4}, {"branch": 3, "at": "q = (0, 1/5, 1/3)", "equivalent_wavevectors": 6, "frequency_cm-1": 108, "speed_km_per_s": 7.3, "lifetime_ps": 4.2, "percent_of_heat": 4.3}, {"branch": 3, "at": "q = (1/5, 0, 0)", "equivalent_wavevectors": 6, "frequency_cm-1": 100, "speed_km_per_s": 7.0, "lifetime_ps": 4.0, "percent_of_heat": 4.3}, {"branch": 2, "at": "q = (0, 0, 1/3)", "equivalent_wavevectors": 2, "frequency_cm-1": 24, "speed_km_per_s": 5.5, "lifetime_ps": 69, "percent_of_heat": 3.9}, {"branch": 1, "at": "q = (0, 0, 1/3)", "equivalent_wavevectors": 2, "frequency_cm-1": 24, "speed_km_per_s": 5.5, "lifetime_ps": 69, "percent_of_heat": 3.9}, {"branch": 3, "at": "q = (1/5, 0, 1/3)", "equivalent_wavevectors": 6, "frequency_cm-1": 108, "speed_km_per_s": 7.2, "lifetime_ps": 3.7, "percent_of_heat": 3.7}], "heat_capacity_weighted_anharmonic_linewidth_percent_of_frequency": 3.3, "cubic_forces_at_classical_thermal_displacements_percent_of_harmonic": 15, "four_phonon_percent_of_heat_carrying_phonons_scattering": 5, "tunnelling_percent_of_conductivity": 19}, "structure": {"cell": {"a": 5.941, "c": 25.288}, "sites": [["Li", "6c", 0, 0, 0.0776], ["Li", "6c", 0, 0, 0.4173], ["Li", "18f", 0.0071, 0.3665, 0.3096], ["Li", "18f", 0.0231, 0.3879, 0.8084], ["Nb", "6c", 0, 0, 0.2495], ["O", "3a", 0, 0, 0], ["N", "6c", 0, 0, 0.3267], ["N", "18f", 0.001, 0.3123, 0.2246]], "relaxed_in": "r²SCAN", "starting_structure": "a calculated one from the Materials Project"}, "ground_state": {"method": "r²SCAN", "program": "dft", "energy_above_hull_meV_per_atom": 0, "magnetic_order": "none"}, "notes_on_the_results": {"notes": ["The conductivity would be 4% higher without four-phonon scattering, and unchanged in the relaxation-time approximation.", "Our own correction for the longest sound waves, which phono3py's mesh samples poorly, gives 8% of the conductivity.", "The grains' walls are taken to scatter every phonon. The conductivity in grains includes 0.98 W/(m K) of tunnelling, which was calculated again with the walls' scattering added to the modes' widths. The values by axis within one grain include tunnelling.", "Tunnelling isn't calculated again for the mean values without four-phonon scattering and with one isotope of each element, but is held at 1.0 W/(m K).", "By the fitted force constants, the lowest optical mode at Γ is 151 cm⁻¹, moving the atoms mostly perpendicular to c, with 68% of its kinetic energy on Nb and 24% on N (24% on N2); and the lowest mode of the waves that double the cell, at q = (0, 0, 3/2), is 101 cm⁻¹, moving the atoms mostly perpendicular to c, with 47% of its kinetic energy on Nb, 26% on N (17% on N2) and 21% on Li (14% on Li3). A mode can be low because its atoms are heavy, so these shares needn't show which atom is held most loosely.", "A separate calculation of its harmonic spectrum, by frozen waves, found no imaginary mode at its own wavevectors."]}, "run_times": {"this_property": ["Drawing of randomly displaced supercells: 4 s on 4 vCPUs (AMD EPYC).", "r²SCAN single point, 50 runs: from 6 s (135 atoms, 2 k-points) to 17 s (135 atoms, 2×2×2 k-mesh) on 16 vCPUs (AMD EPYC), summing to 8.4 min.", "r²SCAN single point, 6 runs: from 12 s to 15 s (both of those: 81 atoms, 4 k-points) on 4 vCPUs (AMD EPYC), summing to 85 s.", "r²SCAN DFPT permittivity and Born charges with their ground state (27 atoms, 49 k-points, further k-points of its own for the field's response): 12 s on 16 vCPUs (AMD EPYC).", "phono3py and FourPhonon, phonon Boltzmann transport with three-phonon scattering and randomly sampled four-phonon processes, after a fit of force constants to given forces (27 atoms, 225 three-phonon q-points): 6.5 min on 16 vCPUs (AMD EPYC).", "Together these used 4.1 vCPU-hours."]}}